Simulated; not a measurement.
{"formula": "V4W4Mo", "space_group": "I4/mmm", "property": "relaxed structure and formation energy", "method": {"name": "r²SCAN", "program": "our DFT code", "known_error": "On alloys and other crystals with few anions or none in our tests, it missed measured formation enthalpies by 0.05 eV per atom and volumes by 1.5% on average. Its competing phases and elements may have used any of our builds. Put on one zero, their energies agreed within 0.13 meV per atom in nine of ten, but about one magnetic run in fifty ended in another state."}, "notes": ["A learned potential took the relaxation's first steps, and DFT finished it. No distortion of lower symmetry was looked for, except any that an order of spins or orbitals brings, so the crystal may be unstable against one.", "The values with spin–orbit coupling rest on a further run, with no atom moved. All the others leave it out. In our tests on six compounds, our DFT code and VASP differed by 0.01 eV per atom on average in the coupling's effect on the formation energy.", "The hull is built from a list of measured and predicted phases of these elements, in the same method. Most of those were relaxed by a learned potential and then loosely by DFT, which in a few left the potential's cell as it was.", "In our tests the cohesive energies of 22 transition metals missed by 0.4 eV per atom on average, and a compound carries its elements' errors in proportion.", "The states at the Fermi level are averaged over about 0.1 eV.", "The formation energy is relative to bcc V, bcc W and bcc Mo.", "Our list of phases has no other structure of this formula, so none was compared."], "structure": {"cell": {"a": 9.238, "c": 3.103}, "sites": [["V", "8i", 0.3378, 0, 0], ["W", "8h", 0.3321, 0.3321, 0], ["Mo", "2a", 0, 0, 0]], "relaxed_in": "r²SCAN", "before_relaxation": {"source": "a calculated one from the Alexandria database", "space_group": "I4/mmm", "cell": {"a": 9.305, "c": 3.112}, "sites": [["V", "8i", 0.3376, 0, 0], ["W", "8h", 0.3321, 0.3321, 0], ["Mo", "2a", 0, 0, 0]]}}, "values": {"formation_energy_eV_per_atom": -0.06, "energy_above_hull_meV_per_atom": 42, "cohesive_energy_eV_per_atom": 6.3, "band_gap_eV": 0.0, "states_at_fermi_level_per_eV_per_atom": 0.76, "unenhanced_sommerfeld_coefficient_mJ_per_K2_per_mol_of_atoms": 1.78, "density_g_per_cm3": 12.98, "volume_Å3_per_atom": 14.71, "magnetic_order": "none", "formation_energy_with_spin_orbit_eV_per_atom": -0.049, "band_gap_with_spin_orbit_eV": 0.0, "states_at_fermi_level_with_spin_orbit_per_eV_per_atom": 0.75, "dimensions_of_bonding": 3, "is_polar": false, "nearest_neighbours_Å": {"V–V": 2.63, "W–W": 2.65, "W–Mo": 2.69}, "neighbours": {"V": "7 V (4 at 2.63, 1 at 3.00 and 2 at 3.10 Å), 6 W (4 at 2.70 and 2 at 3.07 Å) and 1 Mo at 3.12 Å", "W": "6 W (2 at 2.65 and 4 at 3.10 Å), 2 Mo at 2.69 Å and 6 V (4 at 2.70 and 2 at 3.07 Å)", "Mo": "8 W at 2.69 Å, 2 Mo at 3.10 Å and 4 V at 3.12 Å"}, "lowest_mixture_of_other_formulas": [{"formula": "VW2", "space_group": "I4/mmm", "share_of_atoms": 0.389, "formation_energy_eV_per_atom": -0.096, "structure_is_from": "OQMD"}, {"formula": "V4W5", "space_group": "C2/m", "share_of_atoms": 0.333, "formation_energy_eV_per_atom": -0.09, "structure_is_from": "OQMD"}, {"formula": "V3Mo2", "space_group": "R-3m", "share_of_atoms": 0.278, "formation_energy_eV_per_atom": -0.121, "structure_is_by_analogy": true}], "energy_above_that_mixture_meV_per_atom": 42}, "notes_on_the_results": {"notes": ["No lower state came from starting with parallel or opposed spins. The first, coarse run had moments, which died in the relaxation."]}, "run_times": {"relaxation_and_ground_state": ["The learned potential PET-OMat, first guess at the structure, which DFT may not use (9 atoms): 10 s on 4 vCPUs (AMD EPYC).", "Our DFT code, r²SCAN single point, 9 runs (9 atoms): from 8 s (375 k-points, light settings) to 34 s (375 k-points, spin-polarised, light settings) on 4 vCPUs (AMD EPYC), summing to 2.4 min.", "Our DFT code, r²SCAN single point, 3 runs (18 atoms, 160 k-points, spin-polarised, light settings): 11 to 31 s each on 16 vCPUs (AMD EPYC), summing to 56 s.", "Our DFT code, r²SCAN relaxation, 3 runs (9 atoms): from 10 s (648 k-points, 5 steps) to 17 s (375 k-points, spin-polarised, 4 steps) on 16 vCPUs (AMD EPYC), summing to 42 s.", "Our DFT code, r²SCAN single point with band energies (9 atoms, 375 k-points, bands at 159 k-points): 8 s on 16 vCPUs (AMD EPYC).", "Our DFT code, r²SCAN single point with density of states (9 atoms, 192 k-points, 1,536-point k-mesh for the density of states): 19 s on 4 vCPUs (AMD EPYC).", "Our DFT code, r²SCAN+SOC single point with density of states (9 atoms, 192 k-points, 1,536-point k-mesh for the density of states): 20 s on 16 vCPUs (AMD EPYC).", "Together these used 45 vCPU-minutes."]}}